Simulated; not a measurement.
{"formula": "Sr6YSc(BO3)6", "space_group": "R-3", "property": "Bader charges", "method": {"name": "r²SCAN, with Bader's analysis of the density", "program": "our DFT code", "known_error": "In our tests on over 100 crystals, our DFT code's and VASP's mean charges of an element differed by 0.01 e in the median, and by about 0.3 e at most, in perchlorates, where our DFT code's match a calculation with all the electrons."}, "notes": ["A Bader charge is not an oxidation state: in a salt it's usually smaller, and in an alloy it also counts how the atoms share the space.", "Our own script averages the atoms' charges, and gives any maximum of the density on a bond between two like atoms of a non-metal or metalloid to those atoms.", "The remaining notes are on the crystal's structure and ground state.", "The gap in r²SCAN is typically 20 to 30% too narrow, by our tests."], "values": {"mean_charges_e": {"Sr": 1.66, "Y": 2.3, "Sc": 2.13, "B": 2.39, "O": -1.6}, "mean_basin_volumes_Å3": {"Sr": 16.5, "Y": 12.4, "Sc": 8.1, "B": 1.5, "O": 15.2}}, "structure": {"cell": {"a": 12.252, "c": 9.268}, "sites": [["Sr", "18f", 0.0427, 0.4696, 0.3093], ["Y", "3a", 0, 0, 0], ["Sc", "3b", 0, 0, 0.5], ["B", "18f", 0.0574, 0.1968, 0.2385], ["O", "18f", 0.0023, 0.2627, 0.19], ["O", "18f", 0.0381, 0.8739, 0.147], ["O", "18f", 0.0498, 0.164, 0.3829]], "relaxed_in": "r²SCAN", "starting_structure": "a measured one from the Crystallography Open Database"}, "ground_state": {"method": "r²SCAN", "program": "our DFT code", "energy_above_hull_meV_per_atom": 0, "magnetic_order": "none"}, "run_times": {"this_property": ["Our DFT code, r²SCAN single point with Bader charges (32 atoms, 100 k-points): 14 s on 16 vCPUs (AMD EPYC)."]}}